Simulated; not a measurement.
{"conductor": "NbAs (TaAs type)", "space_group": "I4_1md (109)", "shape": "a free-standing (001) film whose faces are the two unlike sides of one cut, with the upper ending in Nb", "atoms_in_the_bare_cut's_repeat": "Nb6As6", "cover_on_the_upper_face": "N", "nominal_thickness_nm_at_r²SCAN's_lattice": 1.77, "series": ["The (001) films of NbAs (TaAs type) whose faces are the two unlike sides of one cut, with the upper ending in Nb, with N on the upper face", "Covers on the 1.77 nm (001) film of NbAs (TaAs type) whose faces are the two unlike sides of one cut, with the upper ending in Nb"], "about": "The ballistic conductance counts the channels that are open along the current, with the atoms at rest. It's the most that this perfect periodic structure could pass, with ideal contacts, and isn't a resistivity: a real line conducts far less once it's longer than a mean free path, and roughness can scatter its surface's states most.", "method": "Plane-wave PAW DFT in VASP, in r²SCAN, PBEsol, RPBE and PBEsol+SOC, at 450 eV, with the datasets N, As and Nb_pv, about 13 Å of vacuum and no dipole correction. The structure is r²SCAN's, and in PBEsol and RPBE it's scaled evenly to that method's own bulk volume, without being relaxed again. PBEsol+SOC adds spin–orbit coupling to PBEsol's converged potential, without further self-consistency. The self-consistent run, which gives the work function, has a Gaussian smearing of 0.06 eV, and k-points that span 60 Å or more. In its fixed potential we took the bands and their slopes at 289 k-points in r²SCAN. Our own script then continued each level linearly across its cell of that mesh, found the chemical potential at 300 K, and averaged the number of open channels over the electrons' energies. The bulk's values are calculated likewise, along the same direction, with our tests' finer mesh and shorter step, which may still leave them a few per cent too high. The nominal thickness is that of a layer that holds the conductor's atoms at the bulk's mean volume for an atom. The adsorption energy is over the bare film and half of a molecule of N2, at 0 K and with no zero-point energy, so a negative one binds. 1 fΩ m² is 10⁻¹⁵ Ω m², and one quantum is 77.5 µS.", "structure_found_by": "It's a flat cut through the crystal. It keeps r²SCAN's bulk lattice along its plane, in the shortest repeat. PBEsol relaxed all its atoms, both as cut and from a shaken start with no symmetry. The shaken one ended no lower, to within 5 meV, so r²SCAN then relaxed the other. Longer repeats and other packings weren't searched, so it needn't be the lowest form, and a real film might reconstruct or break up. One N atom in each repeat was then set on the upper face at 6 places in turn, and the whole film was shaken and relaxed in PBEsol. Those ended up to 0.41 eV apart, and r²SCAN relaxed the lowest, in any symmetry that it nearly had and that cost it no energy. Other coverages, other orders and starts beneath the face weren't tried. The cover has one atom in each repeat of the bare film, or 8.3 per nm². It's perfectly ordered, so it changes the bands but scatters nothing. Its atoms lie 3.5 Å apart, in rows that are 3.5 Å apart and run at 0° to [010] and 90° to [100]. r²SCAN's relaxation has 0.1 eV of smearing, and k-points that span 40 Å or more. With those it also tried a start with parallel moments and one with mixed signs. No moment of 0.1 μB stayed that lowers the cell by 3 meV, so the final runs start with no spin. The bare film, with which it's compared, is magnetic.", "tests": "Our sums gave free electrons' exact conductance within 1% in one, two and three dimensions, but they can miscount at a node or a small gap, usually upwards, unless the mesh there is very fine. Several metals' bulk conductances are within about 1% of those that a second code, our DFT code, gave by another method, and CoSi's and CuAl2's within 3%. A finer mesh moved most tested bulks' by at most about 1%. In seven films, of Cu, Ru, Mo, NiAl, MoP, CoSi and NbAs, a cutoff of 600 eV, 5 Å more vacuum, denser k-points or a finer mesh for the bands moved r²SCAN's conductance by at most 1.1%, its excess energy by 0.4% and its work function by 0.03 eV (0.7%). ", "lab_check": "The conductance hasn't been checked against measurements. The work functions missed our check, on 24 clean faces of ten elements, in films of 1.5 nm or more, against Derry, Kern and Worth's recommended values (as arXiv:1902.07811 quotes them). On average r²SCAN's were 0.28 eV (5.9%) off, PBEsol's 0.20 eV (4.2%) and RPBE's 0.41 eV (8.7%), mostly too low, where our mark was 5%. Their changes between faces were 38 to 43% off, against a mark of 35%, though about 89% had the right sign.", "doubts": ["Some of these results are doubtful; see the notes after them."], "results": {"r²SCAN": {"ballistic_conductance_along": {"[010]": {"in_quanta_of_2e2_over_h_per_nm_of_width": 6.02, "per_area_of_the_cross_section_per_fOhm_m2": 0.264, "the_bulk's_per_fOhm_m2": 0.0468, "over_the_bulk's": 5.64, "over_the_bare_film's": 1.15, "quanta_with_the_chemical_potential_shifted_by_eV": {"-0.2": 8.52, "-0.1": 8.05, "+0.1": 4.69, "+0.2": 3.6}, "conductivity_over_the_bulk's_if_all_states_had_one_lifetime": 4.54}, "[100]": {"in_quanta_of_2e2_over_h_per_nm_of_width": 6.94, "per_area_of_the_cross_section_per_fOhm_m2": 0.304, "the_bulk's_per_fOhm_m2": 0.0468, "over_the_bulk's": 6.5, "over_the_bare_film's": 1.36, "quanta_with_the_chemical_potential_shifted_by_eV": {"-0.2": 9.04, "-0.1": 8.69, "+0.1": 5.39, "+0.2": 4.83}, "conductivity_over_the_bulk's_if_all_states_had_one_lifetime": 5.42}}, "density_of_states_at_the_chemical_potential_per_eV_and_atom_of_the_conductor": 0.338, "the_bulk's_density_of_states": 0.0445, "mean_of_the_two_faces'_work_functions_eV": 5.98, "adsorption_energy_eV_per_atom": -0.65}, "PBEsol": {"lengths_scaled_by": 0.9915, "ballistic_conductance_along": {"[010]": {"in_quanta_of_2e2_over_h_per_nm_of_width": 6.6, "per_area_of_the_cross_section_per_fOhm_m2": 0.292, "the_bulk's_per_fOhm_m2": 0.0501, "over_the_bulk's": 5.83, "over_the_bare_film's": 0.888, "quanta_with_the_chemical_potential_shifted_by_eV": {"-0.2": 9.28, "-0.1": 8.44, "+0.1": 5.28, "+0.2": 3.97}, "conductivity_over_the_bulk's_if_all_states_had_one_lifetime": 4.8}, "[100]": {"in_quanta_of_2e2_over_h_per_nm_of_width": 7.53, "per_area_of_the_cross_section_per_fOhm_m2": 0.333, "the_bulk's_per_fOhm_m2": 0.0501, "over_the_bulk's": 6.64, "over_the_bare_film's": 0.985, "quanta_with_the_chemical_potential_shifted_by_eV": {"-0.2": 9.81, "-0.1": 9.46, "+0.1": 5.36, "+0.2": 4.73}, "conductivity_over_the_bulk's_if_all_states_had_one_lifetime": 5.21}}, "density_of_states_at_the_chemical_potential_per_eV_and_atom_of_the_conductor": 0.372, "the_bulk's_density_of_states": 0.0483, "mean_of_the_two_faces'_work_functions_eV": 5.86, "adsorption_energy_eV_per_atom": -0.85}, "RPBE": {"lengths_scaled_by": 1.0074, "ballistic_conductance_along": {"[010]": {"in_quanta_of_2e2_over_h_per_nm_of_width": 6.32, "per_area_of_the_cross_section_per_fOhm_m2": 0.275, "the_bulk's_per_fOhm_m2": 0.0495, "over_the_bulk's": 5.56, "over_the_bare_film's": 1.02, "quanta_with_the_chemical_potential_shifted_by_eV": {"-0.2": 8.93, "-0.1": 8.4, "+0.1": 4.92, "+0.2": 3.56}, "conductivity_over_the_bulk's_if_all_states_had_one_lifetime": 4.56}, "[100]": {"in_quanta_of_2e2_over_h_per_nm_of_width": 7.13, "per_area_of_the_cross_section_per_fOhm_m2": 0.31, "the_bulk's_per_fOhm_m2": 0.0495, "over_the_bulk's": 6.27, "over_the_bare_film's": 1.2, "quanta_with_the_chemical_potential_shifted_by_eV": {"-0.2": 9.37, "-0.1": 9.02, "+0.1": 5.22, "+0.2": 4.61}, "conductivity_over_the_bulk's_if_all_states_had_one_lifetime": 5.02}}, "density_of_states_at_the_chemical_potential_per_eV_and_atom_of_the_conductor": 0.391, "the_bulk's_density_of_states": 0.0529, "mean_of_the_two_faces'_work_functions_eV": 5.68, "adsorption_energy_eV_per_atom": -0.43}, "PBEsol+SOC": {"lengths_scaled_by": 0.9915, "ballistic_conductance_along": {"[010]": {"in_quanta_of_2e2_over_h_per_nm_of_width": 6.49, "per_area_of_the_cross_section_per_fOhm_m2": 0.287, "the_bulk's_per_fOhm_m2": 0.0419, "over_the_bulk's": 6.84, "quanta_with_the_chemical_potential_shifted_by_eV": {"-0.2": 9.23, "-0.1": 8.28, "+0.1": 5.12, "+0.2": 3.87}, "conductivity_over_the_bulk's_if_all_states_had_one_lifetime": 6.12}, "[100]": {"in_quanta_of_2e2_over_h_per_nm_of_width": 7.41, "per_area_of_the_cross_section_per_fOhm_m2": 0.327, "the_bulk's_per_fOhm_m2": 0.0419, "over_the_bulk's": 7.81, "quanta_with_the_chemical_potential_shifted_by_eV": {"-0.2": 9.79, "-0.1": 9.31, "+0.1": 5.3, "+0.2": 4.67}, "conductivity_over_the_bulk's_if_all_states_had_one_lifetime": 6.68}}, "density_of_states_at_the_chemical_potential_per_eV_and_atom_of_the_conductor": 0.37, "the_bulk's_density_of_states": 0.0473}}, "agreement_on_the_conductance_per_area": {"[010]": {"range_across_methods_as_percent_of_their_mean": 10, "it_is": "above the bulk's in every method"}, "[100]": {"range_across_methods_as_percent_of_their_mean": 9, "it_is": "above the bulk's in every method"}}, "inside_the_film": {"about": "In r²SCAN. The shares of the conductance along [010] weigh each state by its projections on the atoms' spheres, which favour d orbitals.", "layers": 12, "spacings_of_the_top_layers_in_the_bulk_and_here_A": [[0.968, 1.213], [1.978, 1.921], [0.968, 0.979]], "the_cover": {"atoms_per_nm2": 8.3, "height_over_the_conductor's_highest_atom_A": 0.97, "bonds_within_1.25_times_its_shortest_A": {"Nb": [1.99, 1.99]}, "percent_of_the_conductance": 6.8}, "percent_of_the_conductance_by_layer_from_the_top": [["Nb", 11.9], ["As", 5.2], ["Nb", 16.1], ["As", 2.0], ["Nb", 9.0], ["As", 2.2], ["Nb", 13.0], ["As", 1.4], ["Nb", 9.4], ["As", 2.0], ["Nb", 11.2], ["As", 9.7]]}, "structure_in_r²SCAN": {"repeat_A": [[3.4692, 0.0, 0.0], [0.0, 3.4692, 0.0]], "currents'_directions": {"[010]": [1.0, 0.0, 0.0], "[100]": [0.0, -1.0, 0.0]}, "atoms_A": [["As", 1.731, -0.135, 7.49], ["Nb", -0.003, 1.6, 8.486], ["As", 1.731, 1.6, 10.466], ["Nb", -0.003, -0.135, 11.456], ["As", -0.003, 1.6, 13.431], ["Nb", 1.731, -0.135, 14.407], ["As", -0.003, -0.135, 16.383], ["Nb", 1.731, 1.6, 17.356], ["As", 1.731, -0.135, 19.33], ["Nb", -0.003, 1.6, 20.308], ["As", 1.731, 1.6, 22.23], ["Nb", -0.003, -0.135, 23.443], ["N", -0.003, 1.6, 24.409]]}, "notes_on_the_results": {"doubts": ["Of the bare film. It has moments in r²SCAN, unlike the bulk in these runs. r²SCAN tends to overestimate a metal's moments, so they may be too large or spurious."]}, "run_times": ["r²SCAN relaxation of a bulk crystal, in VASP, 2 runs (4 atoms): 49 to 277 s each on 16 vCPUs (AMD EPYC).", "r²SCAN bands of a bulk crystal, in VASP (4 atoms): 8,225 s on 32 vCPUs (AMD EPYC).", "PBEsol relaxation of a bulk crystal, in VASP, 2 runs (4 atoms): 22 to 97 s each on 16 vCPUs (AMD EPYC, Intel Xeon).", "PBEsol bands of a bulk crystal, in VASP (4 atoms): 2,937 s on 32 vCPUs (AMD EPYC).", "RPBE relaxation of a bulk crystal, in VASP, 2 runs (4 atoms): 27 to 112 s each on 16 vCPUs (AMD EPYC, Intel Xeon).", "RPBE bands of a bulk crystal, in VASP (4 atoms): 5,113 s on 32 vCPUs (AMD EPYC).", "PBEsol bands with spin–orbit coupling of a bulk crystal, in VASP (4 atoms): 16,429 s on 32 vCPUs (AMD EPYC).", "PBEsol relaxation of a film, in VASP, 9 runs (12 to 13 atoms): 243 to 2,515 s each on 16 vCPUs (AMD EPYC, Intel Xeon).", "r²SCAN relaxation of a film, in VASP, 3 runs (12 to 13 atoms): 1,816 to 2,427 s each on 16 vCPUs (AMD EPYC).", "r²SCAN single point of a film, in VASP, 6 runs (12 to 13 atoms): 1,186 to 3,992 s each on 16 vCPUs (AMD EPYC, Intel Xeon).", "r²SCAN bands of a film, in VASP, 2 runs (12 to 13 atoms): 1,944 to 10,586 s each on 16 vCPUs (AMD EPYC, Intel Xeon).", "r²SCAN single point of a bulk crystal, in VASP (4 atoms): 92 s on 16 vCPUs (AMD EPYC).", "PBEsol bands of a film, in VASP, 2 runs (12 to 13 atoms): 1,087 to 2,597 s each on 16 vCPUs (AMD EPYC, Intel Xeon).", "PBEsol single point of a film, in VASP, 2 runs (12 atoms): 513 to 754 s each on 16 vCPUs (Intel Xeon).", "PBEsol single point of a bulk crystal, in VASP (4 atoms): 50 s on 16 vCPUs (AMD EPYC).", "RPBE bands of a film, in VASP, 2 runs (12 to 13 atoms): 1,119 to 3,848 s each on 16 vCPUs (Intel Xeon).", "RPBE single point of a film, in VASP, 2 runs (12 atoms): 423 to 622 s each on 16 vCPUs (AMD EPYC, Intel Xeon).", "RPBE single point of a bulk crystal, in VASP (4 atoms): 41 s on 16 vCPUs (AMD EPYC).", "PBEsol relaxation of a film, in VASP, which ended unfinished, 2 runs (13 atoms): 2,799 to 5,167 s each on 16 vCPUs (Intel Xeon).", "r²SCAN relaxation of a molecule, in VASP, 2 runs (2 atoms): 21 to 35 s each on 16 vCPUs (AMD EPYC).", "r²SCAN single point of a molecule, in VASP (2 atoms): 20 s on 16 vCPUs (AMD EPYC).", "PBEsol relaxation of a molecule, in VASP, 2 runs (2 atoms): 8 to 25 s each on 16 vCPUs (AMD EPYC, Intel Xeon).", "PBEsol single point of a molecule, in VASP (2 atoms): 11 s on 16 vCPUs (AMD EPYC).", "RPBE relaxation of a molecule, in VASP, 2 runs (2 atoms): 7 to 18 s each on 16 vCPUs (AMD EPYC, Intel Xeon).", "RPBE single point of a molecule, in VASP (2 atoms): 19 s on 16 vCPUs (AMD EPYC).", "PBEsol bands with spin–orbit coupling of a film, in VASP (13 atoms): 4,727 s on 16 vCPUs (AMD EPYC)."]}